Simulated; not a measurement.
{"molecule": "Ru(C6H6)(cod)", "what": "How (benzene)(1,5-cyclooctadiene)ruthenium ionises, takes up an electron and breaks into ions, in the gas", "formula": "C14H18Ru", "ligands": {"C6H6": "benzene", "cod": "1,5-cyclooctadiene"}, "about": "Each species is calculated as one molecule in vacuum, in its lowest form found. Molecules are chosen to fill series, and some have never been made.", "series": ["The ions of Ru(cod)L (L neutral), in the gas", "The ions of Ru(C6H6)L (L neutral), in the gas", "Ions by the loss of L from Ru(cod)L (L neutral), in the gas", "Ions by the loss of C6H6 from Ru(C6H6)L (L neutral), in the gas", "Ions by the loss of cod from Ru(cod)L (L neutral), in the gas", "Ions by the loss of L from Ru(C6H6)L (L neutral), in the gas"], "method": {"program": "PySCF 2.15.1, with density fitting. Our own code converges most of its orbitals, by direct minimisation, moves the atoms, and does some of its sums in a faster order.", "structures": "Relaxed in ωB97X-D3(BJ) and def2-TZVP (def2-SVP on C and H past 12 atoms), with core potentials beyond Kr, and with diffuse s and p functions for an anion. Differences of its forces gave the harmonic vibrations. Hirshfeld's charges and spins rest on spherical, spin-restricted Hartree–Fock atoms in their ground configurations, with fractional fillings.", "search": "A neutral's shapes, conformers and spins were searched with the learned potential OrbMol-v2, and then with DFT. Each ion was relaxed in its likely spins, first in def2-SVP, from the neutral's structure, from forms that the potential proposed and, with up to 8 atoms, from stretched and bent ones. It's the lowest form that any start reached, even if its bonds changed. Other isomers weren't searched for, and may lie lower.", "energies": "Differences of single points on those structures, with all electrons and scalar relativity (X2C), in x2c-TZVPPall with diffuse s, p and d functions (on H, x2c-TZVPall with a diffuse s). Each electronic state is the lowest found in ωB97X-D3(BJ), and the other methods start from it. Open shells are unrestricted, and so is a singlet where that was found to lower it. The main method is ωB97M-V, whose VV10 term is added after convergence, and B2GP-PLYP is a double hybrid. Each species has the spin that is lowest in ωB97M-V, unless all three other functionals put another lower. PBE0, and r²SCAN more so, tend to spread a hole or an extra electron too widely, which makes such ions too stable. An anion counts only if it holds its electron, in ωB97M-V and at its own structure, since the energy of one that doesn't depends on the basis.", "shared_terms": "Every method's value includes the same spin–orbit shift, from two-component X2C with Boettger's screening, in a split-valence basis, with 30% exact and 70% non-collinear Slater exchange, whose spin part is scaled where a transition metal's spin would otherwise change. In tests that scaling itself lowered a state by up to 0.14 eV (2% of an ionisation energy), and which states had it isn't recorded. The shift can also miss much of a degenerate level's lowering, which matters most in small radicals of heavy metals. Adiabatic values and thresholds are for 0 K, with the same unscaled zero-point energies. Vertical ones have none. An affinity is positive where the anion lies below the neutral.", "neutrals_whose_search_was_refined_in_PBE0-D3(BJ)_in_dft": ["Ru(C6H6)(cod)", "Ru(cod)", "C6H6", "Ru(C6H6)", "cod"]}, "checks_against_measurements": ["On 24 measured vertical ionisation energies of transition metals' compounds (d⁰ and d¹⁰ halides and oxides, metallocenes and two carbonyls), ωB97M-V is off by a mean of 0.22 eV (2.3%), which passes the limit of 5% that was set beforehand, as do its trends. It had no case like this one, so this counts as unchecked.", "On 23 measured adiabatic ionisation energies of transition metals' compounds (small oxides, carbonyls, Cp compounds and three monofluorides), ωB97M-V is off by a mean of 0.22 eV (2.9%), which passes the limit of 5% that was set beforehand, as do its trends. It had no case like this one, so this counts as unchecked.", "On 36 measured adiabatic electron affinities of transition metals' compounds (mostly oxides and carbonyls, with only two halides), ωB97M-V is off by a mean of 0.20 eV (9.8%), which passes the limit of 12% that was set beforehand, as do its trends. It had no case like this one, so this counts as unchecked.", "On 14 measured vertical detachment energies (two thirds of them of metal halides' closed-shell anions), ωB97M-V is off by a mean of 0.13 eV (2.7%), but that is too few to judge. It gave no value for 1 more. Its mean signed error is -2.0%, and its largest is 0.22 eV. Its differences between related molecules are 17% off, and 5 of the 5 that are clearly not zero have the right sign. The other methods' mean errors are PBE0-D3(BJ) 11.1% on 14, r²SCAN-D4 15.0% on 14, B2GP-PLYP-D3(BJ) 5.4% on 14, CCSD(T) 1.2% on 14.", "On 16 measured thresholds of dissociative ionisation (of halomethanes, three hydrides and three carbonyls), ωB97M-V is off by a mean of 0.25 eV (2.1%), which passes the limit of 3% that was set beforehand, as do its trends. It had no case like this one, so this counts as unchecked.", "Vertical affinities and the other thresholds have no check of their own."], "check_of_the_search": "120 of these molecules, of up to 25 atoms, were drawn at random and calculated again from other starts, with twice the search. Of 63 main-group ones, 59 kept their ionisation energies and adiabatic affinity within 0.05 eV (about 0.5% of an ionisation energy), and in 1 a value changed by over 0.2 eV or only one search found the ion. Of 57 with a transition metal, 54 kept their ionisation energies and adiabatic affinity within 0.05 eV (about 0.5% of an ionisation energy), and in none a value changed by over 0.2 eV or only one search found the ion.", "check_in_a_second_code": "Psi4 1.11 repeated ωB97M-V's single points for 56 small molecules drawn at random, from its own first guess and with no search for the electronic state. Of 99 adiabatic ionisation energies and affinities, 88 agree within 0.02 eV (about 0.2% of an ionisation energy, or 1% of an affinity), and 9 differ by over 0.1 eV. In 8 of those Psi4's total energies are the higher, as they would be if it stopped in a higher state. The median difference is 0.3 meV. ", "doubts": ["Some of these results are doubtful; see the notes after them."], "ionisation": {"vertical_ionisation_energy": {"eV": {"ωB97M-V": 6.72, "PBE0-D3(BJ)": 6.67, "r²SCAN-D4": 6.71, "B2GP-PLYP-D3(BJ)": 7.08}, "agreement": "They agree on its sign, and span 0.41 eV (6% of ωB97M-V's).", "of_which_eV": {"spin–orbit": -0.04}}, "adiabatic_ionisation_energy": {"eV": {"ωB97M-V": 6.06, "PBE0-D3(BJ)": 6.11, "r²SCAN-D4": 6.16, "B2GP-PLYP-D3(BJ)": 6.5}, "agreement": "They agree on its sign, and span 0.44 eV (7% of ωB97M-V's).", "of_which_eV": {"zero-point": 0.03, "spin–orbit": -0.01}}, "the_ion's_relaxation_from_the_neutral's_structure_in_ωB97M-V_eV": -0.71, "the_orbital_that_is_emptied_in_ωB97M-V": {"percent_on": {"Ru 4d": 85, "C 2p": 8, "H 1s": 4}, "rms_radius_Å": 1.4, "without_that_electron_it_is_a": "doublet"}}, "attachment": {"adiabatic_electron_affinity": {"eV": {"ωB97M-V": -0.47, "PBE0-D3(BJ)": -0.35, "r²SCAN-D4": -0.21, "B2GP-PLYP-D3(BJ)": -0.49}, "agreement": "They agree on its sign, and span 0.28 eV (60% of ωB97M-V's).", "of_which_eV": {"zero-point": 0.17, "spin–orbit": 0.0}}, "anion's_vertical_detachment_energy": {"eV": {"ωB97M-V": 0.24, "PBE0-D3(BJ)": 0.32, "r²SCAN-D4": 0.37, "B2GP-PLYP-D3(BJ)": 0.17}, "agreement": "They agree on its sign, and span 0.20 eV (83% of ωB97M-V's).", "of_which_eV": {"spin–orbit": 0.0}}, "the_extra_electron's_orbital_in_the_relaxed_anion_in_ωB97M-V": {"percent_on": {"C 2p": 82, "Ru 4d": 7, "beyond the free atoms' filled and partly filled shells": 6}, "rms_radius_Å": 2.3, "without_that_electron_it_is_a": "singlet"}, "notes": ["At the neutral's structure, Ru(C6H6)(cod)⁻ isn't bound in these calculations, so no vertical affinity is given.", "In ωB97M-V the anion lies above the neutral and a free electron, so it's at best metastable."]}, "breaking": {"a_threshold_is": "The least energy that an electron has to bring, for two parts at rest in their lowest forms. An ion can appear later than that, since no barrier or rate of breaking is calculated, and attachment happens only at the molecule's resonances, which aren't calculated either. A negative threshold means that the step gives out energy. To break a bond into neutrals or an ion pair, an electron usually has to excite the molecule first, which can take several eV more than the energy given. Only the breaks that are listed were calculated, and another, such as one within a ligand or the loss of H2 or HX, may need less.", "breaks": [{"parts": [{"species": "Ru(cod)", "name": "(1,5-cyclooctadiene)ruthenium", "spins": {"Ru(cod)": "singlet", "Ru(cod)⁺": "doublet", "Ru(cod)⁻": "doublet"}, "in_ωB97M-V_eV": {"adiabatic ionisation energy": 6.08, "adiabatic electron affinity": 0.03}}, {"species": "C6H6", "name": "benzene", "spins": {"C6H6": "singlet", "C6H6⁺": "doublet"}, "in_ωB97M-V_eV": {"adiabatic ionisation energy": 9.08}, "notes": ["No form of C6H6⁻ was found that holds its electron and lies less than 1 eV above C6H6, in ωB97X-D3(BJ) and without zero-point energy."]}], "thresholds": [{"bond dissociation energy at 0 K": "Ru(C6H6)(cod) → Ru(cod) + C6H6", "eV": {"ωB97M-V": 2.5, "PBE0-D3(BJ)": 2.39, "r²SCAN-D4": 2.45, "B2GP-PLYP-D3(BJ)": 2.84}, "agreement": "They agree on its sign, and span 0.45 eV (18% of ωB97M-V's).", "of_which_eV": {"zero-point": -0.11, "spin–orbit": 0.0}}, {"dissociative ionisation": "e⁻ + Ru(C6H6)(cod) → Ru(cod)⁺ + C6H6 + 2 e⁻", "eV": {"ωB97M-V": 8.58, "PBE0-D3(BJ)": 8.44, "r²SCAN-D4": 8.54, "B2GP-PLYP-D3(BJ)": 9.17}, "agreement": "They agree on its sign, and span 0.73 eV (9% of ωB97M-V's).", "of_which_eV": {"zero-point": -0.07, "spin–orbit": -0.01}, "dissociation_energy_of_Ru(C6H6)(cod)⁺_into_these_in_ωB97M-V_eV": 2.51}, {"dissociative ionisation": "e⁻ + Ru(C6H6)(cod) → Ru(cod) + C6H6⁺ + 2 e⁻", "eV": {"ωB97M-V": 11.58, "PBE0-D3(BJ)": 11.45, "r²SCAN-D4": 11.46, "B2GP-PLYP-D3(BJ)": 11.98}, "agreement": "They agree on its sign, and span 0.53 eV (5% of ωB97M-V's).", "of_which_eV": {"zero-point": -0.18, "spin–orbit": 0.0}, "dissociation_energy_of_Ru(C6H6)(cod)⁺_into_these_in_ωB97M-V_eV": 5.52}, {"dissociative attachment": "e⁻ + Ru(C6H6)(cod) → Ru(cod)⁻ + C6H6", "eV": {"ωB97M-V": 2.47, "PBE0-D3(BJ)": 2.25, "r²SCAN-D4": 2.26, "B2GP-PLYP-D3(BJ)": 2.73}, "agreement": "They agree on its sign, and span 0.48 eV (19% of ωB97M-V's).", "of_which_eV": {"zero-point": -0.14, "spin–orbit": -0.01}, "dissociation_energy_of_Ru(C6H6)(cod)⁻_into_these_in_ωB97M-V_eV": 2.0}, {"ion pair": "e⁻ + Ru(C6H6)(cod) → Ru(cod)⁻ + C6H6⁺ + e⁻", "eV": {"ωB97M-V": 11.56, "PBE0-D3(BJ)": 11.31, "r²SCAN-D4": 11.28, "B2GP-PLYP-D3(BJ)": 11.87}, "agreement": "They agree on its sign, and span 0.59 eV (5% of ωB97M-V's).", "of_which_eV": {"zero-point": -0.21, "spin–orbit": -0.01}}]}, {"parts": [{"species": "Ru(C6H6)", "name": "(benzene)ruthenium", "spins": {"Ru(C6H6)": "triplet", "Ru(C6H6)⁺": "doublet", "Ru(C6H6)⁻": "quartet"}, "in_ωB97M-V_eV": {"adiabatic ionisation energy": 6.14, "adiabatic electron affinity": 0.26}}, {"species": "cod", "name": "1,5-cyclooctadiene", "spins": {"cod": "singlet", "cod⁺": "doublet"}, "in_ωB97M-V_eV": {"adiabatic ionisation energy": 8.54}, "notes": ["No form of cod⁻ was found that holds its electron and lies less than 1 eV above cod, in ωB97X-D3(BJ) and without zero-point energy."]}], "thresholds": [{"bond dissociation energy at 0 K": "Ru(C6H6)(cod) → Ru(C6H6) + cod", "eV": {"ωB97M-V": 3.49, "PBE0-D3(BJ)": 3.62, "r²SCAN-D4": 3.84, "B2GP-PLYP-D3(BJ)": 4.17}, "agreement": "They agree on its sign, and span 0.68 eV (19% of ωB97M-V's).", "of_which_eV": {"zero-point": -0.09, "spin–orbit": -0.01}}, {"dissociative ionisation": "e⁻ + Ru(C6H6)(cod) → Ru(C6H6)⁺ + cod + 2 e⁻", "eV": {"ωB97M-V": 9.63, "PBE0-D3(BJ)": 9.89, "r²SCAN-D4": 10.16, "B2GP-PLYP-D3(BJ)": 10.54}, "agreement": "They agree on its sign, and span 0.91 eV (9% of ωB97M-V's).", "of_which_eV": {"zero-point": -0.05, "spin–orbit": -0.02}, "dissociation_energy_of_Ru(C6H6)(cod)⁺_into_these_in_ωB97M-V_eV": 3.57}, {"dissociative ionisation": "e⁻ + Ru(C6H6)(cod) → Ru(C6H6) + cod⁺ + 2 e⁻", "eV": {"ωB97M-V": 12.02, "PBE0-D3(BJ)": 11.96, "r²SCAN-D4": 12.08, "B2GP-PLYP-D3(BJ)": 12.7}, "agreement": "They agree on its sign, and span 0.74 eV (6% of ωB97M-V's).", "of_which_eV": {"zero-point": -0.15, "spin–orbit": -0.01}, "dissociation_energy_of_Ru(C6H6)(cod)⁺_into_these_in_ωB97M-V_eV": 5.96}, {"dissociative attachment": "e⁻ + Ru(C6H6)(cod) → Ru(C6H6)⁻ + cod", "eV": {"ωB97M-V": 3.23, "PBE0-D3(BJ)": 3.18, "r²SCAN-D4": 3.19, "B2GP-PLYP-D3(BJ)": 3.69}, "agreement": "They agree on its sign, and span 0.51 eV (16% of ωB97M-V's).", "of_which_eV": {"zero-point": -0.14, "spin–orbit": 0.0}, "dissociation_energy_of_Ru(C6H6)(cod)⁻_into_these_in_ωB97M-V_eV": 2.76}, {"ion pair": "e⁻ + Ru(C6H6)(cod) → Ru(C6H6)⁻ + cod⁺ + e⁻", "eV": {"ωB97M-V": 11.76, "PBE0-D3(BJ)": 11.51, "r²SCAN-D4": 11.43, "B2GP-PLYP-D3(BJ)": 12.21}, "agreement": "They agree on its sign, and span 0.78 eV (7% of ωB97M-V's).", "of_which_eV": {"zero-point": -0.2, "spin–orbit": 0.0}}]}], "notes": ["In ωB97M-V the lowest dissociative ionisation here is e⁻ + Ru(C6H6)(cod) → Ru(cod)⁺ + C6H6 + 2 e⁻, at 8.58 eV. It's the lowest in the other methods too.", "In ωB97M-V the lowest dissociative attachment here is e⁻ + Ru(C6H6)(cod) → Ru(cod)⁻ + C6H6, at 2.47 eV. It's the lowest in the other methods too."]}, "structures": [{"species": "Ru(C6H6)(cod)", "spin": "singlet", "in_ωB97X-D3(BJ)": {"parts": [{"part": "Ru", "count": 1, "Hirshfeld_charge_e": 0.33}, {"part": "C6H6", "count": 1, "distances_Å": {"Ru–C": [2.176, 2.177, 2.249, 2.25, 2.25, 2.25]}, "Hirshfeld_charge_e": 0.03}, {"part": "cod", "count": 1, "distances_Å": {"Ru–C": [2.115, 2.115, 2.124, 2.124]}, "Hirshfeld_charge_e": -0.36}], "angles_degrees": {"C6H6–Ru–cod": [180]}, "zero_point_energy_eV": 7.85, "atoms_Å": "Ru 0.000 0.000 0.000; C 1.299 -0.100 -1.744; C 0.515 -1.295 -1.765; C -0.885 -1.194 -1.689; C -1.494 0.094 -1.580; C -0.719 1.289 -1.698; C 0.681 1.188 -1.785; H 2.388 -0.172 -1.730; H 1.003 -2.271 -1.789; H -1.501 -2.094 -1.638; H -2.574 0.167 -1.439; H -1.206 2.265 -1.667; H 1.299 2.088 -1.808; C 0.997 1.687 2.338; C -0.460 1.405 2.723; C -1.218 0.729 1.580; C -1.347 -0.689 1.477; C -0.716 -1.678 2.445; C 0.776 -1.395 2.655; C 1.395 -0.723 1.429; C 1.511 0.695 1.307; H 1.060 2.690 1.887; H 1.654 1.708 3.230; H -0.965 2.348 2.989; H -0.516 0.778 3.627; H -2.054 1.316 1.180; H -2.275 -1.058 1.020; H -1.265 -1.696 3.407; H -0.832 -2.683 2.007; H 1.309 -2.337 2.863; H 0.937 -0.765 3.544; H 2.179 -1.311 0.935; H 2.379 1.062 0.743"}}, {"species": "Ru(C6H6)(cod)⁺", "spin": "doublet", "⟨S²⟩_in_ωB97M-V": 0.76, "starts_relaxed": {"by the learned potential": 30, "by DFT": 2}, "in_ωB97X-D3(BJ)": {"parts": [{"part": "Ru", "count": 1, "Hirshfeld_charge_e": 0.41, "Hirshfeld_spin": 0.72}, {"part": "C6H6", "count": 1, "distances_Å": {"Ru–C": [2.214, 2.23, 2.255, 2.265, 2.267, 2.27]}, "Hirshfeld_charge_e": 0.36, "Hirshfeld_spin": 0.1}, {"part": "cod", "count": 1, "distances_Å": {"Ru–C": [2.186, 2.208, 2.222, 2.224]}, "Hirshfeld_charge_e": 0.23, "Hirshfeld_spin": 0.18}], "angles_degrees": {"C6H6–Ru–cod": [163]}, "zero_point_energy_eV": 7.877, "atoms_Å": "Ru 0.000 0.000 0.000; C 1.085 -0.892 -1.710; C -0.055 -1.719 -1.477; C -1.333 -1.137 -1.435; C -1.486 0.270 -1.640; C -0.366 1.067 -1.971; C 0.927 0.485 -1.997; H 2.086 -1.328 -1.685; H 0.072 -2.785 -1.279; H -2.206 -1.749 -1.199; H -2.475 0.727 -1.569; H -0.487 2.141 -2.125; H 1.805 1.107 -2.179; C -1.295 -1.559 2.295; C 0.199 -1.754 2.588; C 1.101 -1.257 1.465; C 1.674 0.016 1.405; C 1.442 1.139 2.394; C -0.024 1.273 2.838; C -1.005 0.946 1.724; C -1.599 -0.297 1.517; H -1.665 -2.412 1.704; H -1.882 -1.562 3.231; H 0.397 -2.825 2.744; H 0.486 -1.259 3.526; H 1.599 -2.039 0.884; H 2.581 0.119 0.797; H 2.102 1.001 3.269; H 1.767 2.077 1.918; H -0.206 2.305 3.168; H -0.234 0.638 3.709; H -1.514 1.805 1.269; H -2.551 -0.307 0.976"}}, {"species": "Ru(C6H6)(cod)⁻", "spin": "doublet", "⟨S²⟩_in_ωB97M-V": 0.76, "starts_relaxed": {"by the learned potential": 26, "by DFT": 2}, "in_ωB97X-D3(BJ)": {"parts": [{"part": "Ru", "count": 1, "Hirshfeld_charge_e": 0.39, "Hirshfeld_spin": 0.07}, {"part": "C6H6", "count": 1, "distances_Å": {"Ru–C": [2.209, 2.211, 2.234, 2.243, 2.297, 2.594]}, "Hirshfeld_charge_e": -0.61, "Hirshfeld_spin": 0.84}, {"part": "cod", "count": 1, "distances_Å": {"Ru–C": [2.081, 2.082, 2.086, 2.105]}, "Hirshfeld_charge_e": -0.78, "Hirshfeld_spin": 0.09}], "angles_degrees": {"C6H6–Ru–cod": [176]}, "zero_point_energy_eV": 7.681, "atoms_Å": "Ru 0.000 0.000 0.000; C -1.681 1.368 -0.440; C -0.615 2.118 0.129; C 0.660 2.081 -0.514; C 0.834 1.234 -1.664; C -0.259 0.533 -2.220; C -1.622 0.875 -1.824; H -2.634 1.335 0.099; H -0.742 2.660 1.071; H 1.522 2.579 -0.064; H 1.846 1.063 -2.045; H -0.080 -0.127 -3.074; H -2.431 0.218 -2.159; C -0.485 -2.998 0.186; C 1.050 -2.885 0.269; C 1.520 -1.456 -0.011; C 1.731 -0.496 1.044; C 1.486 -0.806 2.516; C 0.074 -1.371 2.748; C -0.890 -0.882 1.662; C -1.164 -1.666 0.473; H -0.857 -3.811 0.849; H -0.763 -3.290 -0.842; H 1.513 -3.576 -0.458; H 1.411 -3.219 1.258; H 2.185 -1.365 -0.883; H 2.549 0.224 0.887; H 1.582 0.145 3.070; H 2.265 -1.484 2.929; H 0.095 -2.475 2.776; H -0.293 -1.061 3.743; H -1.737 -0.295 2.051; H -2.189 -1.607 0.076"}}], "notes_on_the_results": {"doubts": ["The double hybrid lies 0.62 eV outside the other functionals' range for e⁻ + Ru(C6H6)(cod) → Ru(C6H6) + cod⁺ + 2 e⁻. Either side may be wrong, as where one determinant describes a species badly."]}, "run_times": ["ωB97X-D3(BJ) relaxations of a neutral species, with its vibrations, and its single points in four functionals and with spin–orbit coupling, and its ions at that structure, its Hartree–Fock orbitals and its dipole in small fields, in PySCF (33 atoms): 3,723 s on 16 vCPUs (AMD EPYC).", "search over the ions' shapes, conformers and spins, with the learned potential OrbMol-v2, 5 runs (12 to 33 atoms): 37 to 283 s each on 4 vCPUs (AMD EPYC, Intel Xeon).", "ωB97X-D3(BJ) relaxations of a cation, with its vibrations, and its single points in four functionals and with spin–orbit coupling, in PySCF (33 atoms): 6,142 s on 16 vCPUs (Intel Xeon).", "ωB97X-D3(BJ) relaxations of an anion, with its vibrations, and its single points in four functionals and with spin–orbit coupling, in PySCF (33 atoms): 4,050 s on 16 vCPUs (AMD EPYC).", "ωB97X-D3(BJ) relaxations of a neutral species, with its vibrations, and its single points in four functionals and with spin–orbit coupling, and its ions at that structure, its Hartree–Fock orbitals and its dipole in small fields, in PySCF, 3 runs (13 to 21 atoms): 596 to 1,356 s each on 8 vCPUs (AMD EPYC, Intel Xeon).", "ωB97X-D3(BJ) relaxations of a cation, with its vibrations, and its single points in four functionals and with spin–orbit coupling, in PySCF, 3 runs (13 to 21 atoms): 905 to 1,406 s each on 8 vCPUs (AMD EPYC).", "ωB97X-D3(BJ) relaxations of an anion, with its vibrations, and its single points in four functionals and with spin–orbit coupling, in PySCF, 2 runs (13 to 21 atoms): 1,108 to 2,339 s each on 8 vCPUs (AMD EPYC).", "ωB97X-D3(BJ) relaxations of a neutral species, with its vibrations, and its single points in four functionals and with spin–orbit coupling, and its ions at that structure, its Hartree–Fock orbitals and its dipole in small fields, in PySCF (12 atoms): 692 s on 4 vCPUs (AMD EPYC).", "ωB97X-D3(BJ) relaxations of a cation, with its vibrations, and its single points in four functionals and with spin–orbit coupling, in PySCF (12 atoms): 923 s on 4 vCPUs (AMD EPYC).", "ωB97X-D3(BJ) relaxations of an anion, in PySCF (12 atoms): 112 s on 4 vCPUs (AMD EPYC).", "ωB97X-D3(BJ) relaxations of an anion, in PySCF (20 atoms): 167 s on 8 vCPUs (AMD EPYC)."]}